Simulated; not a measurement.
{"series": "decomposition of an adsorbed fragment, as the crystal changes (reaction: GaCH₃* → Ga* + CH₃*; face: (001)-2×1; cover of the other sites: none; strain: that of growth on Si; bridging neighbouring atoms of two dimers in one row (Si and Si))", "what_changes": "the crystal", "about": "These values are gathered from the members' own records, and the series may have further members that aren't given here. A pair of members is compared in the methods that have both. The methods disagree on it if two put it in opposite orders, each by more than any stated margin, and it's otherwise too close to tell if one is within that margin. Signs are counted likewise. A percentage is null where the mean size is within the margin. Agreement between methods doesn't show that they're right.", "quantities": [{"quantity": "the reaction energy, in eV", "methods_and_checks": ["Plane-wave PAW DFT on slabs in the DFT code, with no zero-point terms. A learned potential proposed the structures, r²SCAN+rVV10 converged them, and any other method is a single point on those. This sort of step missed our check against measurements. Against a barrier that we estimated from the measured lifetime of SiH₃ on Si(001) and an assumed prefactor, with zero-point terms added and the lowest of our mechanisms, r²SCAN+rVV10 was 0.34 eV too low (36% of its size). On the same structures the error was 0.34 eV (37%) in HSE06-D3(BJ), 0.53 eV (56%) in rev-vdW-DF2, 0.40 eV (43%) in RPBE. RPBE has no dispersion term, so can put a state that dispersion binds, as it does a large adsorbed molecule, far too high. The methods' agreement is therefore also counted without it."], "members": [{"member": "Si", "note": "Its own record lists a doubt. In one of its states a bare dimer is flat, and the methods disagree on what that costs.", "r²SCAN+rVV10": -0.93, "HSE06-D3(BJ)": -0.96, "rev-vdW-DF2": -1.21, "RPBE": -1.12}, {"member": "Si₀.₅Ge₀.₅", "note": "Its own record lists a doubt.", "r²SCAN+rVV10": -0.54, "HSE06-D3(BJ)": -0.51, "rev-vdW-DF2": -0.52, "RPBE": -0.43}], "agreement": {"margin": 0.03, "all methods but RPBE": {"on_each_member's_sign": {"agree": 2, "disagree": 0}, "on_each_pair's_order": {"agree": 1, "disagree": 0}}, "all methods": {"on_each_member's_sign": {"agree": 2, "disagree": 0}, "on_each_pair's_order": {"agree": 1, "disagree": 0}}, "HSE06-D3(BJ) against r²SCAN+rVV10": {"on_each_member's_sign": {"agree": 2, "disagree": 0}, "on_each_pair's_order": {"agree": 1, "disagree": 0}, "mean_difference": 0.0, "mean_absolute_difference_as_percent_of_the_mean_size": 4.1, "mean_absolute_difference_in_changes_between_members_as_percent_of_their_mean_size": 15.4}, "rev-vdW-DF2 against r²SCAN+rVV10": {"on_each_member's_sign": {"agree": 2, "disagree": 0}, "on_each_pair's_order": {"agree": 1, "disagree": 0}, "mean_difference": -0.13, "mean_absolute_difference_as_percent_of_the_mean_size": 20.4, "mean_absolute_difference_in_changes_between_members_as_percent_of_their_mean_size": 76.9}, "RPBE against r²SCAN+rVV10": {"on_each_member's_sign": {"agree": 2, "disagree": 0}, "on_each_pair's_order": {"agree": 1, "disagree": 0}, "mean_difference": -0.04, "mean_absolute_difference_as_percent_of_the_mean_size": 20.4, "mean_absolute_difference_in_changes_between_members_as_percent_of_their_mean_size": 76.9}}}]}